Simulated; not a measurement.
{"fragment": "Al(C2H5)Cp", "formula": "AlC7H10", "abbreviations": {"Cp": "cyclopentadienyl, C5H5"}, "face": "D0₂₃-ZrAl₃(110)", "about": "Part of a network of reactions for the thermal atomic layer deposition of ZrAl3 on itself. The slab was cut from the crystal at rev-vdW-DF2's lattice (a = 4.007, c = 17.296 Å), and is 8.6 Å thick, with its lowest 57% of atoms held and Al outermost. In rev-vdW-DF2 it had the lowest surface energy of 26 endings of 5 low-index faces that aren't polar, each in its smallest cell, at chemical potentials midway between those of the film's equilibria with its two neighbouring solids. In rev-vdW-DF2's tests of this slab with Cl, CO and an adatom, a finer k-mesh than the energies' moved an energy of adsorption by up to 0.03 eV (1.9%), a wider cell (where the site was the same) by 0.01 eV (0.7%), and more held layers by 0.05 eV (3.6%), where the percentages are of those energies' mean size. The film is taken to be this form of the crystal, though it may grow in another, or be amorphous.", "method": "Plane-wave PAW DFT. rev-vdW-DF2 made the structures and vibrations, from starts that learned potentials proposed, and r²SCAN+rVV10, optB88-vdW and RPBE are single points on those structures. optB88-vdW is close kin to rev-vdW-DF2, so their agreement shows little, and RPBE has no dispersion, so it binds large fragments too weakly. A star marks what is adsorbed. Each fragment is alone in its cell on a clean face, where a film that grows is crowded and rough. Energies are electronic, with no zero-point energy unless they say so. The slab is Al66Zr18, with its lowest 48 atoms held, in a cell of 1.47 nm² by 25 Å, with a dipole correction. Its k-mesh is 2×2 shifted for structures and 3×3 shifted for energies, which are extrapolated from a Gaussian smearing of 0.2 eV. Each energy had a search for lower electronic states. rev-vdW-DF2's also tested for a magnet, and the other methods have spin only where it found one. Free molecules and solids were relaxed in rev-vdW-DF2 too, in cells and meshes of their own, and each method has one cutoff for them and the slab. Atoms count as bonded within 1.22 times the sum of their covalent radii plus 0.1 Å, and hollows of different stacking aren't told apart. Wavenumbers are with the slab held still, so by the reduced mass the stretch of a bond to one of its atoms is too low, by up to about half where that atom is much the lighter.", "search": "The learned potential PET-MAD relaxed 112 starts, which were made by docking it at random sites. It then tried 96 changes to the lowest. Another learned potential relaxed 144 more starts. DFT relaxed 5 of the proposed structures.", "known_errors": ["Against 9 binding energies of H, O and small molecules on Ru, Rh and Ir, derived from measurements, the mean absolute error was 0.33 eV (29% of the mean size) in rev-vdW-DF2, 0.49 (43%) in r²SCAN+rVV10, 0.33 (29%) in optB88-vdW and 0.29 (25%) in RPBE. In rev-vdW-DF2, all of them were too strong. RPBE's error is mostly that of NH₃ and two alkanes, which it binds too weakly or not at all. In rev-vdW-DF2, 7 differences between them of over 0.2 eV (0.61 on average) were 25% off, and 100% had the right sign. So rev-vdW-DF2 missed our pass mark (0.2 eV and 25%, with differences under 50% off and 85% right in sign). Trends between faces are barely tested. No measured case had a halogen, a precursor or a large ligand, or was on Mo or a compound.", "In all 26 whole reactions that were checked against tabulated enthalpies (of metal halides, carbonyls and RuO₄), all four methods put the way from the gaseous precursor to the film too far uphill, by a mean 1.6 to 1.9 eV a molecule (47% to 57% of the mean size). Their spread doesn't show this error, and how it's shared among the steps is unknown.", "A random 75 early fragments were searched again, about three times as hard and from another seed. In rev-vdW-DF2 that found a state over 0.1 eV lower (3% of a mean formation energy) in 6 of them, by at most 0.8 eV. The larger ones among them had had about 50 to 65 starts on PET-MAD, where later ones have 112."], "first_starts_that_became_something_else_on_PET-MAD": {"Al(Cp)* + C2H5*": 2}, "formation_energy_eV": {"reaction": "Al(solid) + 7 CH4(g) → Al(C2H5)(Cp)* + 9 H2(g)", "rev-vdW-DF2": 6.0, "r²SCAN+rVV10": 6.87, "optB88-vdW": 5.85, "RPBE": 7.87, "range": "2.02 eV, 30% of their mean size (1.02 eV without RPBE)", "signs": "agree"}, "in_rev-vdW-DF2": {"bonded": "Al to 2 Al and 1 Zr; C to 1 Al", "bonds_to_the_slab_Å": {"Al1–Al(s)": [2.8, 2.84], "Al1–Zr(s)": [2.87], "C11–Al(s)": [2.29]}, "own_bonds_Å": {"Al1–C2": 2.02, "C2–C5": 1.54, "C9–C11": 1.44, "C11–C13": 1.42, "Al1–C15": 2.26, "C13–C15": 1.41, "C9–C17": 1.39, "C15–C17": 1.45}, "bader_charge_e": -0.46, "bader_charges_e": {"Al1": 1.03, "C2": -0.65, "C5": 0.02, "C9": -0.07, "C11": -0.35, "C13": -0.07, "C15": -0.36, "C17": -0.14}, "work_function_eV": {"clean": 4.21, "with_it": 3.92}, "d_band_centre_of_the_bonded_atoms_when_clean_eV": 1.24, "largest_move_of_a_slab_atom_Å": 0.12, "wavenumbers_cm-1": "41 49 67 93 102 110 130 145 148 166 204 240 268 277 529 569 585 602 718 741 759 821 824 851 866 886 929 971 978 1007 1044 1054 1104 1155 1201 1238 1341 1345 1367 1385 1405 1428 1437 1448 2896 2900 2930 2953 2962 3075 3097 3118 3125 3142", "structure_Å": "Al1 0.00 0.00 1.37; C2 -1.63 -0.13 2.57; H3 -1.29 -0.69 3.46; H4 -2.41 -0.76 2.11; C5 -2.24 1.21 3.03; H6 -1.48 1.89 3.45; H7 -3.01 1.07 3.80; H8 -2.71 1.76 2.19; C9 2.74 -1.41 2.76; H10 3.12 -2.42 2.69; C11 3.45 -0.23 2.35; H12 4.52 -0.18 2.18; C13 2.61 0.89 2.62; H14 2.88 1.94 2.46; C15 1.38 0.42 3.12; H16 0.64 1.04 3.62; C17 1.48 -1.03 3.22; H18 0.73 -1.69 3.63; Zr(s) 0.62 0.31 -1.42; Al(s) 1.11 -2.20 0.04; Al(s) -2.05 0.90 -0.38; Al(s) 3.11 -0.15 0.08"}, "doubts": ["Some of these results are doubtful; see the notes after them."], "notes_on_the_results": {"doubts": ["In DFT 1 of its 5 starts didn't stay whole, and the lowest of those became Al(C2H5)* + (Cp)*, so this minimum may be a high and short-lived one, whose energy is no guide to how strongly the face binds it."]}, "run_times": ["a search for a fragment's poses with the learned potential PET-MAD (102 atoms): 907 s on 16 vCPUs (Intel Xeon).", "relaxations with a learned potential, and not DFT (102 atoms): 27 s on one shared H100.", "rev-vdW-DF2 relaxation of a slab, 6 runs (84 to 102 atoms): 34 to 338 s each on 16 vCPUs (AMD EPYC, Intel Xeon).", "rev-vdW-DF2 single point on a slab, with a search for lower electronic states, 3 runs (84 to 102 atoms): 63 to 272 s each on 16 vCPUs (AMD EPYC, Intel Xeon).", "r²SCAN+rVV10 single point on a slab, with a search for lower electronic states, 2 runs (84 to 102 atoms): 83 to 99 s each on 16 vCPUs (AMD EPYC).", "optB88-vdW single point on a slab, with a search for lower electronic states, 2 runs (84 to 102 atoms): 56 to 61 s each on 16 vCPUs (AMD EPYC, Intel Xeon).", "RPBE single point on a slab, with a search for lower electronic states, 2 runs (84 to 102 atoms): 31 to 50 s each on 16 vCPUs (AMD EPYC, Intel Xeon).", "rev-vdW-DF2 force constants of an adsorbate by finite differences in the DFT code, 3 runs (102 atoms): 487 to 667 s each on 16 vCPUs (AMD EPYC, Intel Xeon)."]}